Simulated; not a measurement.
{"formula": "BiAl2S4", "space_group": "P4/nnc", "property": "point defect", "of": {"defect": "F on S's site"}, "method": {"name": "HSE06 supercell at one k-point, with the atoms held where r²SCAN left them after a search in PBEsol, and corrected for its size", "program": "VASP 6.6.1, with our DFT code for the band gap and the permittivities, and pydefect 0.10.1 for the correction", "known_error": "Twenty donors' levels were 0.13 eV from measured ones on average, but the eight deeper than 0.1 eV were 0.3 off and the worst 1.2."}, "notes": ["Charges from +1 to −1 were calculated, in a supercell of 56 atoms whose images lie 10.8 Å apart. There, at one mean-value k-point, away from Γ, VASP relaxed nine defect structures with PBEsol, and then, with r²SCAN, the best at each charge that the defect held. A relaxation stops, often at its first step in the second functional, once it is predicted to gain under 4 meV more in the first or 8 meV in the second, and that gain is counted. One that runs out of steps may have up to 50 meV left. The size correction (after Kumagai and Oba) uses a static permittivity of 7.6 to 15.8 by axis.", "Only the nearest neighbours are listed, so longer bonds may be left out.", "In such a compound of Bi, HSE06's gap may be too wide as well as too narrow, and the levels' depths err with it.", "The remaining notes are on the crystal's structure and ground state.", "Without spin–orbit coupling, the gap in r²SCAN of a compound of Pb, Bi or Po can be far wider than the real one, as it is in PbTe and Bi₂Te₃.", "With spin–orbit coupling a gap in r²SCAN is usually too narrow, so it needn't be nearer the real one than the gap without."], "values": {"host_band_gap_eV": 3.38, "stable_charges": [1, -1], "further_charges_may_be_stable": true, "transition_levels": [{"charges": "+1/-1", "above_valence_band_eV": 2.35, "below_conduction_band_eV": 1.03}]}, "structure": {"origin_choice": 2, "cell": {"a": 7.621, "c": 11.944}, "sites": [["Bi", "4e", 0.25, 0.25, 0.1188], ["Al", "4c", 0.25, 0.75, 0.75], ["Al", "4d", 0.25, 0.75, 0], ["S", "16k", 0.0895, 0.5944, 0.6251]], "relaxed_in": "r²SCAN", "starting_structure": "a calculated one from the Materials Project"}, "ground_state": {"method": "r²SCAN", "program": "our DFT code", "energy_above_hull_meV_per_atom": 0, "magnetic_order": "none"}, "notes_on_the_results": {"notes": ["VASP then ran HSE06 on three of the defect's structures and on the perfect cell, with the atoms held. Those are the states that were stable in r²SCAN or might become so, and the hybrid hasn't tested any other charge. The valence-band top is the perfect cell's highest level, moved by r²SCAN's step from its k-point to the true top, and the gap of 3.4 eV is HSE06's by our DFT code. These values leave out spin–orbit coupling, which narrows the ground state's gap by 0.96 eV.", "As the Fermi level rises through the gap, the defect's charge goes from +1 to −1. (+1/−1) lies 2.35 eV above the valence-band top and 1.03 eV below the conduction-band bottom. It takes more than one electron at once, but there the charge 0 lies 0.02 eV higher, so near that a negative U isn't shown.", "Counting from the valence-band top, the study from r²SCAN's energies, in the same gap, has (+1/0) at 2.33 eV; (0/−1) at 2.37 eV.", "At a charge of +1, it has 2 Al at 1.87 Å, where S had 2 Al at 2.27 Å, and lies 0.8 Å off the site. At a charge of −1, it has 2 Al at 1.77 to 2.02 Å, where S had 2 Al at 2.27 Å, and lies 1.0 Å off the site."]}, "run_times": {"this_property": ["Our DFT code, r²SCAN single point (28 atoms, 18 k-points): 14 s on 4 vCPUs (AMD EPYC).", "Our DFT code, HSE06 single point with band energies (28 atoms, 18 k-points, bands at 4 k-points): 2.2 min on 32 vCPUs (AMD EPYC).", "Our DFT code, r²SCAN single point with band energies (28 atoms, 32 k-points, bands at 4 k-points): 23 s on 4 vCPUs (AMD EPYC).", "Our DFT code, r²SCAN DFPT Γ-point phonons, permittivity and Born charges with their ground state (28 atoms, 18 k-points, further k-points of its own for the field's response): 62 s on 16 vCPUs (AMD EPYC).", "pydefect, finite-size charge corrections, 10 runs: 2 s each on 4 vCPUs (AMD EPYC), summing to 20 s.", "Its runs, timed or not, include those on the perfect crystal, and the semilocal search for the defect's structures."]}}